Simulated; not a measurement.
{"formula": "CaFe2In9", "space_group": "P6/mmm", "property": "relaxed structure and formation energy", "method": {"name": "r²SCAN", "program": "dft", "known_error": "On magnetic metals in our tests, it missed measured formation enthalpies by 0.08 eV per atom and volumes by 2% on average. Its competing phases and elements may have used any of our builds. Put on one zero, their energies agreed within 0.13 meV per atom in nine of ten, but about one magnetic run in fifty ended in another state."}, "notes": ["A learned potential took the relaxation's first steps, and DFT finished it. No distortion of lower symmetry was looked for, except any that an order of spins or orbitals brings, so the crystal may be unstable against one.", "The hull is built from a list of measured and predicted phases of these elements, in the same method. Most of those were relaxed by a learned potential and then loosely by DFT, which in a few left the potential's cell as it was.", "In our tests the cohesive energies of 22 transition metals missed by 0.4 eV per atom on average, and a compound carries its elements' errors in proportion.", "The states at the Fermi level are averaged over about 0.1 eV.", "A label such as In1 counts that element's sites, in the structure's order.", "Our list of phases has no other structure of this formula, so none was compared.", "r²SCAN puts the magnetic metals Cr, Fe and Co too low in energy beside many of their compounds, so one that has been made can seem unstable, most of all where that element is among its competing phases. In our tests, the formation energies of CoSb, Co₂P, Zr₂Co, HfCo₂, FeGe, FeSi and Cr₃Si lay about 0.1 to 0.2 eV per atom above measured ones, but those of Pt's alloys with Cr or Fe (CrPt₃, FePt, FePt₃ and Fe₃Pt) lay about as far below.", "r²SCAN can give a metal moments that are too large, or that the real one lacks, and can choose the wrong order."], "caution": "Some of these results are doubtful; see the notes after them.", "structure": {"cell": {"a": 8.926, "c": 4.095}, "sites": [["Ca", "1a", 0, 0, 0], ["Fe", "2c", "1/3", "2/3", 0], ["In", "3f", 0.5, 0, 0], ["In", "6m", 0.2024, 0.4048, 0.5]], "relaxed_in": "r²SCAN", "before_relaxation": {"source": "a calculated one from the Alexandria database", "space_group": "P6/mmm", "cell": {"a": 9.032, "c": 3.998}, "sites": [["Ca", "1a", 0, 0, 0], ["Fe", "2c", "1/3", "2/3", 0], ["In", "3f", 0.5, 0, 0], ["In", "6m", 0.202, 0.404, 0.5]]}}, "values": {"formation_energy_eV_per_atom": -0.031, "energy_above_hull_meV_per_atom": 118, "cohesive_energy_eV_per_atom": 2.78, "band_gap_eV": 0.0, "states_at_fermi_level_per_eV_per_atom": 0.34, "unenhanced_sommerfeld_coefficient_mJ_per_K2_per_mol_of_atoms": 0.81, "density_g_per_cm3": 6.97, "volume_Å3_per_atom": 23.54, "magnetic_order": "antiferromagnetic", "kind_of_order_is_decided_in_this_method": true, "net_moment_μB_per_formula_unit": 0.0, "dimensions_of_bonding": 3, "is_polar": false, "nearest_neighbours_Å": {"Fe–In": 2.58, "Ca–In": 3.74}, "neighbours": {"Ca": "12 In at 3.74 Å and 2 Ca at 4.09 Å", "Fe": "9 In (3 at 2.58 and 6 at 2.88 Å) [tricapped trigonal prism]", "In1": "2 Fe at 2.58 Å (180° apart) and 8 In at 3.12 Å", "In2": "2 Fe at 2.88 Å, 8 In (4 at 3.12, 2 at 3.13 and 2 at 3.51 Å) and 2 Ca at 3.74 Å"}, "lowest_mixture_of_other_formulas": [{"formula": "In", "share_of_atoms": 0.583}, {"formula": "CaIn2", "space_group": "P6_3/mmc", "share_of_atoms": 0.25, "formation_energy_eV_per_atom": -0.594, "structure_is_from": "the Materials Project"}, {"formula": "Fe", "share_of_atoms": 0.167}], "energy_above_that_mixture_meV_per_atom": 118}, "notes_on_the_results": {"notes": ["The formation energy is relative to fcc Ca, ferromagnetic bcc Fe and tetragonal In.", "In its magnetic order, a distortion strains the crystal by up to 0.4% and shifts atoms by up to 0.03 Å, which is averaged out in the structure that is given."]}, "run_times": {"relaxation_and_ground_state": ["The learned potential PET-OMat, first guess at the structure, which DFT may not use (12 atoms): 8 s on 4 vCPUs (Intel Xeon).", "r²SCAN single point, 7 runs (12 atoms): from 17 s (54 k-points, spin-polarised) to 45 s (250 k-points, spin-polarised, light settings) on 4 vCPUs (Intel Xeon), summing to 3.8 min.", "r²SCAN single point, 12 runs (spin-polarised, light settings): from 7 s (24 atoms, 5×5×5 k-mesh) to 62 s (24 atoms, 180 k-points) on 16 vCPUs, summing to 6.9 min.", "r²SCAN relaxation, 3 runs (spin-polarised): from 12 s (12 atoms, 432 k-points, 4 steps) to 93 s (24 atoms, 180 k-points, 4 steps) on 16 vCPUs, summing to 2.3 min.", "r²SCAN single point with band energies (24 atoms, 180 k-points, bands at 108 k-points, spin-polarised): 2.0 min on 16 vCPUs (Intel Xeon).", "Together these used 3.3 vCPU-hours."]}}